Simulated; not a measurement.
{"formula": "AgZnSn", "space_group": "I4/mmm", "property": "orbital make-up of the electronic states", "method": {"name": "r²SCAN, with Löwdin's projections of the states", "program": "our DFT code", "known_error": "In our tests on 61 crystals, our DFT code and VASP agreed within 0.05 eV on a centre and 1 point on a share nine times in ten, but another choice of orbitals often changes a share by 10 to 60% of itself, and typically moves a centre by 0.1 eV, or by 0.3 for an early metal's d and 0.7 for a metal's p."}, "notes": ["Our DFT code projects the states on free atoms' orbitals, made orthogonal by Löwdin's method, and our own script averages over energy, so counts and shares are approximate.", "A shell's centre is the mean energy of the middle 80% of its filled states, over all its element's atoms, and its marks are the means around their 10% and 90% points. Its count includes its share of the bonds, so a formally empty shell has one too.", "In our tests against measurement (in arXiv:1505.05245 and arXiv:2007.11150), r²SCAN put the d states of Zn and Cd 1.6 to 3.2 eV too high.", "Energies are from the Fermi level, and states are counted down to −12 eV, or −17 for Zn 3d, Sn 5s and Sn 5p. A shell may have gaps between its marks, so its centre is a mean and needn't be a level. Weight in a distant band can pull a mark far out, and the centre too.", "Densities of states are of both spins, and are converged to about 5%, except beside narrow peaks and in dips. Those at the Fermi level are averaged over about 0.1 eV, so beside a steep edge they take in its tail.", "The rest of the states lies in shells that aren't named, such as most elements' outer s, or in no orbital, as between the atoms. Most metals' empty p shells aren't projected on, so their neighbours' counts and shares take in part of that weight.", "These states are calculated without spin–orbit coupling, which would split Sn 5p.", "The remaining notes are on the crystal's structure and ground state.", "r²SCAN puts grey tin, the reference for Sn, about 0.1 eV per atom too far below white tin, the metal (against the real difference in Mehl et al., arXiv:2010.07168). So a metal's formation energy can be about 0.1 eV too high for each Sn atom, as our fit to measured intermetallics also finds, with a wide scatter. That changes its energy above the hull only where elemental Sn is a competing phase."], "structure": {"cell": {"a": 3.09, "c": 24.876}, "sites": [["Ag", "4e", 0, 0, 0.1557], ["Zn", "4e", 0, 0, 0.2794], ["Sn", "4e", 0, 0, 0.4334]], "relaxed_in": "r²SCAN", "starting_structure": "a calculated one from the Alexandria database"}, "values": {"filled_shells": {"Ag 4d": {"electrons_per_atom": 9.8, "centre_eV": -5.31, "lower_mark_eV": -6.5, "upper_mark_eV": -4.3}, "Zn 3d": {"electrons_per_atom": 10.0, "centre_eV": -7.95, "lower_mark_eV": -8.5, "upper_mark_eV": -7.3}, "Sn 5s": {"electrons_per_atom": 1.6, "centre_eV": -6.92, "lower_mark_eV": -9.9, "upper_mark_eV": -1.9}, "Sn 5p": {"electrons_per_atom": 2.6, "centre_eV": -3.21, "lower_mark_eV": -7.9, "upper_mark_eV": -0.6}}, "states_at_the_fermi_level_per_eV_per_atom": 0.26, "mean_states_per_eV_per_atom_in_ranges_from_the_fermi_level": {"−1.5 to 0 eV": 0.33, "−0.3 to 0 eV": 0.31, "0 to 0.3 eV": 0.24, "0 to 1.5 eV": 0.3}, "shares_at_the_fermi_level_percent": {"Sn 5p": 47, "Sn 5s": 9, "Ag 4d": 4, "Zn 3d": 1, "the rest": 39}, "states_at_the_fermi_level_per_eV_per_atom_of_its_element": {"Ag 4d": 0.034, "Zn 3d": 0.004, "Sn 5s": 0.07, "Sn 5p": 0.38}}, "ground_state": {"method": "r²SCAN", "program": "our DFT code", "energy_above_hull_meV_per_atom": 106, "magnetic_order": "none"}, "notes_on_the_results": {"notes": ["Within 1.5 eV of the Fermi level the density of states, per eV and atom and averaged over about 0.1 eV, is highest (0.42) at +1.15 eV. Within 1.5 eV of the Fermi level it is lowest (0.23) at +0.10 eV."]}, "run_times": {"this_property": ["Our DFT code, r²SCAN single point with density of states (6 atoms, 12×12×12 k-mesh, 21×21×21 k-mesh for the density of states): 26 s on 16 vCPUs (AMD EPYC)."]}}